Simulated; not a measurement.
{"material": "amorphous As₁₉Ge₁₀Se₅₀Te₂₁", "family": "selector and phase-change alloys", "design": {"base": "Se", "second": "As", "second_percent": 19, "third": "Ge", "third_percent": 10, "fourth": "Te", "fourth_percent": 21}, "nominal_atomic_percent": {"As": 19.0, "Ge": 10.0, "Se": 50.0, "Te": 21.0}, "method": "One cell of this glass, which learned potentials quenched from the melt and DFT then relaxed. One cell's values scatter about the glass's. The melts were cooled under a load, which was chosen to bring six trial glasses near their measured densities. So fast a quench leaves more disorder than a real glass has, and the composition may really crystallise or unmix. VASP then calculated the cells in r²SCAN+rVV10 at one k-point, without spin. A cell counts as relaxed if no force is over 0.15 eV/Å. A learned potential proposes how the ions follow a strain or a field, and directions in which it slides are pinned. That can leave one cell's modulus a fifth too high. The moduli are Voigt's averages, an upper bound. Neighbours are counted within 0.4 Å of the sum of their covalent radii but not across four-membered rings, and their means are over the atoms. The mean bond length averages each kind of bond's median. The formation energy is from the elements' crystals and molecules, whose runs had their own cutoff and k-meshes, with no correction. The electrons' responses are plain r²SCAN's. The spectrum is of independent electrons on a finer mesh, with the empty bands raised by HSE06's shift. Tauc's line is fitted where α is 100,000 to 400,000 per cm. The index is at 1550 nm, from that spectrum alone. The index leaves out the defects' absorption, below the Tauc gap or under 0.25 eV in r²SCAN. A nearly gapless cell's index can be a fifth from the others'.", "check_against_measurements": {"summary": "Against measurements on chalcogenide films and glasses, this method's mean error, and its root-mean-square error in a change, were: density 3% low and 4% (32 cases, and 1 with no value); Young's modulus 14% low and 20% (32 cases); index 7% high and 11% (18 cases); dielectric constant κ 4% high and 24% (8 cases, and 2 with no value); Tauc gap 22% low and 29% (27 cases). Over amorphous materials of all sorts, they were 1% high and 2% for 50 bond lengths, and 1% high and 13% for 53 coordination numbers. Between like materials the Tauc gap did no better than predicting no change. There were too few cases to judge dielectric constant κ. No formation energy or thermal conductivity was compared.", "properties": {"density": {"bar": "met", "least_change_taken_as_resolved": "10%"}, "Young's modulus": {"bar": "missed, with an error in a change of 20%, against a bar of 13% and 44% for predicting no change", "least_change_taken_as_resolved": "22%"}, "refractive index": {"bar": "missed, with an error in a change of 11%, against a bar of 3.5% and 22% for predicting no change", "least_change_taken_as_resolved": "13%"}, "mean bond length": {"bar": "missed, with an error in a change of 2.7% among films, against a bar of 2% and 22% for predicting no change", "least_change_taken_as_resolved": "4%"}, "mean coordination number": {"bar": "missed, with an error in a change of 13% (15% among films), against a bar of 10% and 69% for predicting no change", "least_change_taken_as_resolved": "17%"}}, "failed": {"Tauc gap, between like materials": "an error in a change of 29%, against a bar of 9% and 24% for predicting no change"}}, "atoms_in_the_cell": {"As": 18, "Ge": 10, "Se": 49, "Te": 21}, "density_g_per_cm3": 4.65, "youngs_modulus_gpa": 15.827, "mean_coordination": 2.408, "mean_bond_length_angstrom": 2.481, "formation_energy_ev_per_atom": -0.035, "static_dielectric_constant": 13.736, "refractive_index": 3.12, "tauc_gap_ev": 1.153, "bulk_modulus_gpa": 13.919, "shear_modulus_gpa": 6.039, "electronic_dielectric_constant": 9.425, "hse06_gap_between_levels_at_gamma_ev": 1.088, "failures": [], "structure_from_the_learned_potential": {"cubic_cell_side_angstrom": 14.455, "positions_angstrom": {"As": [[8.152, 8.858, 12.658], [12.912, 13.9, 7.88], [3.518, 6.383, 14.343], [0.774, 1.107, 12.981], [6.822, 13.526, 5.52], [9.159, 8.167, 3.728], [4.142, 11.291, 9.882], [8.181, 5.254, 10.805], [2.125, 8.609, 9.022], [1.267, 4.863, 7.63], [4.841, 2.424, 1.972], [3.092, 8.641, 6.735], [13.05, 11.749, 13.759], [10.761, 14.063, 9.179], [0.839, 10.122, 0.842], [11.707, 8.749, 1.328], [8.634, 1.879, 10.57], [5.674, 6.776, 7.9]], "Ge": [[9.72, 5.381, 6.093], [5.381, 8.065, 11.307], [9.824, 2.943, 1.691], [7.107, 5.122, 3.479], [7.335, 0.387, 0.541], [2.374, 2.86, 6.519], [1.11, 2.051, 9.487], [2.273, 4.292, 12.235], [12.249, 10.775, 9.928], [5.546, 13.194, 12.364]], "Se": [[10.4, 6.181, 10.53], [13.311, 8.784, 10.65], [11.143, 3.969, 7.317], [7.995, 4.455, 1.366], [8.352, 12.677, 7.188], [11.057, 5.882, 4.179], [12.389, 12.527, 11.561], [0.191, 3.435, 12.876], [10.029, 2.174, 3.95], [3.167, 9.413, 0.779], [1.891, 6.643, 12.572], [8.011, 3.604, 8.999], [6.243, 7.497, 13.446], [13.097, 11.479, 7.799], [3.843, 9.808, 11.793], [14.011, 3.735, 8.903], [9.904, 10.553, 9.601], [8.938, 7.236, 7.278], [1.971, 11.017, 8.811], [9.558, 1.127, 0.155], [9.193, 0.447, 7.586], [6.858, 7.496, 3.586], [3.093, 3.111, 10.31], [6.572, 0.917, 2.717], [11.077, 1.692, 10.301], [1.598, 0.857, 7.51], [0.92, 11.484, 13.161], [12.366, 10.383, 2.956], [4.102, 4.094, 13.7], [3.815, 11.332, 4.237], [4.782, 2.824, 6.572], [4.85, 4.358, 3.463], [0.196, 0.32, 10.768], [7.873, 12.548, 0.305], [5.793, 11.637, 14.159], [8.667, 3.501, 12.37], [5.8, 0.942, 13.266], [1.634, 2.689, 4.226], [11.552, 4.281, 0.717], [7.43, 8.768, 10.35], [3.864, 6.349, 6.327], [6.955, 12.726, 10.514], [4.474, 6.31, 9.961], [9.302, 9.047, 1.475], [7.742, 4.188, 5.552], [11.995, 9.585, 13.507], [5.313, 9.176, 7.551], [0.058, 5.641, 5.678], [3.476, 13.23, 11.242]], "Te": [[10.4, 14.075, 3.969], [9.969, 6.874, 12.92], [6.846, 11.582, 3.78], [14.112, 7.978, 8.338], [5.338, 0.995, 8.248], [14.204, 6.958, 1.81], [12.607, 3.897, 5.101], [4.548, 13.202, 6.844], [9.108, 10.407, 5.232], [3.419, 8.846, 3.286], [3.227, 0.892, 3.401], [13.66, 3.814, 2.055], [10.916, 8.872, 7.112], [9.226, 12.206, 11.609], [0.248, 9.288, 3.621], [1.293, 12.14, 4.427], [12.814, 0.7, 13.894], [1.222, 12.577, 1.642], [12.816, 14.303, 5.289], [2.268, 5.923, 2.276], [13.78, 0.953, 1.958]]}}, "structure_relaxed_by_dft": {"cubic_cell_side_angstrom": 14.55, "positions_angstrom": {"As": [[8.367, 8.817, 12.853], [12.993, 13.866, 7.538], [3.28, 6.628, 13.819], [0.749, 0.79, 12.875], [6.66, 13.472, 5.477], [9.212, 8.392, 3.659], [4.202, 11.337, 10.263], [8.287, 5.262, 10.834], [2.136, 8.652, 9.321], [1.391, 4.946, 7.708], [5.07, 2.742, 1.953], [3.18, 8.888, 7.062], [13.165, 11.657, 13.985], [10.982, 13.995, 9.123], [0.906, 10.338, 1.205], [11.91, 8.573, 1.292], [8.773, 1.885, 10.518], [5.743, 6.908, 8.023]], "Ge": [[9.742, 5.866, 6.047], [5.527, 8.062, 11.487], [9.886, 3.067, 1.826], [7.19, 5.299, 3.469], [7.431, 0.44, 0.816], [2.436, 2.984, 6.475], [1.096, 1.977, 9.361], [2.262, 4.119, 12.087], [12.339, 10.909, 10.04], [5.722, 13.292, 12.665]], "Se": [[10.408, 6.403, 10.318], [13.236, 8.78, 10.622], [11.305, 4.695, 7.341], [8.076, 4.583, 1.376], [8.04, 12.387, 7.324], [10.748, 6.486, 3.96], [12.583, 12.548, 11.802], [0.322, 3.142, 12.965], [10.191, 2.389, 4.101], [3.204, 9.563, 0.951], [1.46, 6.378, 12.238], [7.786, 3.543, 9.099], [6.442, 7.506, 13.616], [13.301, 11.481, 7.896], [3.918, 9.73, 12.057], [14.204, 3.815, 8.97], [9.94, 10.839, 9.841], [8.825, 7.65, 7.27], [2.025, 11.089, 9.176], [9.605, 1.254, 0.303], [9.047, 14.511, 7.805], [6.93, 7.673, 3.428], [3.129, 2.916, 10.223], [6.687, 1.174, 2.94], [11.087, 1.779, 9.65], [1.472, 0.966, 7.243], [0.981, 11.544, 13.557], [12.51, 10.216, 2.933], [4.242, 4.418, 13.355], [4.34, 10.538, 4.587], [4.843, 2.735, 6.458], [4.936, 4.529, 3.563], [0.192, 0.173, 10.56], [8.092, 12.712, 0.626], [6.155, 11.648, 14.348], [9.174, 3.545, 12.251], [5.822, 0.913, 13.683], [1.818, 3.352, 4.157], [11.636, 4.367, 0.901], [7.518, 8.944, 10.578], [3.935, 6.62, 6.41], [7.088, 13.1, 10.759], [4.619, 6.308, 10.109], [9.517, 9.098, 1.388], [7.813, 4.532, 5.613], [12.302, 9.428, 13.606], [5.393, 9.329, 7.99], [0.158, 5.734, 5.734], [3.568, 13.235, 11.698]], "Te": [[9.981, 14.374, 4.105], [10.141, 6.768, 12.793], [6.434, 11.617, 3.576], [14.277, 8.045, 8.416], [5.272, 0.837, 8.09], [14.304, 6.821, 1.705], [12.744, 4.089, 5.236], [4.343, 13.223, 6.627], [9.019, 10.727, 5.363], [3.582, 8.371, 3.178], [2.944, 1.468, 2.887], [13.713, 3.542, 2.154], [10.804, 9.292, 7.089], [9.44, 12.61, 11.747], [0.171, 9.117, 3.858], [0.868, 11.736, 4.991], [12.821, 0.623, 13.791], [1.369, 12.621, 2.417], [12.473, 13.49, 4.947], [2.323, 5.866, 1.675], [13.372, 0.771, 1.899]]}}, "run_times": ["melt and quench on a learned NEP in LAMMPS, and an anneal on PET-MAD-S 1.6, 6 runs (98 to 102 atoms): 708 to 998 s each on 4 vCPUs (AMD EPYC, Intel Xeon).", "r²SCAN+rVV10 relaxation in VASP, 6 runs (98 to 102 atoms): 731 to 2,361 s each on 16 vCPUs (AMD EPYC, Intel Xeon).", "r²SCAN response to a field in VASP, 4 runs (98 to 102 atoms): 1,142 to 2,662 s each on 16 vCPUs (AMD EPYC, Intel Xeon).", "r²SCAN+rVV10 force constants in VASP, 4 runs (98 to 102 atoms): 395 to 820 s each on 16 vCPUs (AMD EPYC, Intel Xeon).", "r²SCAN+rVV10 elastic constants in VASP, 6 runs (98 to 102 atoms): 688 to 2,914 s each on 16 vCPUs (AMD EPYC, Intel Xeon).", "HSE06 levels in VASP, 4 runs (98 to 102 atoms): 161 to 233 s each on 16 vCPUs (AMD EPYC, Intel Xeon).", "r²SCAN optical spectrum in VASP, 4 runs (98 to 102 atoms): 484 to 1,137 s each on 16 vCPUs (AMD EPYC, Intel Xeon)."]}